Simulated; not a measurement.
{"formula": "ZrO2", "space_group": "P2_1/c", "property": "refractive index and optical absorption", "method": {"name": "r²SCAN by independent particles, moved to HSE06's gap, without excitons, local fields, phonons or spin–orbit coupling", "program": "dft", "known_error": "In our tests on 54 crystals with direct gaps over 1.2 eV, it missed the refractive index measured below the gap by 3% on average, while Abbe numbers were about a quarter too high, and absorption near the edge was often only half the measured."}, "notes": ["Coordinates of k are in the reciprocal axes of the conventional cell.", "The remaining notes are on the crystal's structure and ground state.", "The gap in r²SCAN is typically 20 to 30% too narrow, by our tests."], "caution": "The crystal's structure or ground state is in some doubt; see the notes after the results.", "structure": {"cell": {"a": 5.154, "b": 5.226, "c": 5.331, "beta": 99.41}, "sites": [["Zr", "4e", 0.2239, 0.0421, 0.2903], ["O", "4e", 0.0503, 0.7573, 0.0222], ["O", "4e", 0.4311, 0.1671, 0.6554]], "relaxed_in": "r²SCAN", "starting_structure": "a calculated one from the Open Quantum Materials Database"}, "values": {"refractive_index_at_long_wavelengths": 2.12, "electronic_permittivity": 4.47, "refractive_index_at_589_nm": 2.16, "refractive_index_at_589_nm_by_polarisation": {"at 9° from c": 2.1, "along b": 2.18, "nearly perpendicular to the bc plane": 2.19}, "birefringence_at_long_wavelengths": 0.081, "birefringence_at_589_nm": 0.087, "abbe_number": 39, "onset_of_direct_absorption_at_1_per_μm_eV": 5.27, "onset_above_band_gap_eV": 0.06, "onset_of_direct_absorption_at_10_per_μm_eV": 6.05, "direct_absorption_at_589_nm_per_μm": 0, "efficiency_of_an_ideal_solar_cell_0.5_μm_thick_by_direct_absorption_percent": 0.0}, "measured": ["Measured on ZrO2 (phase not stated): electronic permittivity 4.8 (from refractive index squared).", "Measured on ZrO2 (phase not stated): electronic permittivity 4.8 (refractive index squared).", "Measured: refractive index 2.2 (baddeleyite, at 589 nm).", "Measured: refractive index 2.19 (baddeleyite, mineral, biaxial).", "Measured: refractive index 2.19 (baddeleyite, at 589 nm).", "Measured: size of the birefringence 0.07 (baddeleyite, single crystal, at 589 nm).", "Measured: size of the birefringence 0.07 (baddeleyite, greatest minus least index)."], "ground_state": {"method": "r²SCAN", "program": "dft", "energy_above_hull_meV_per_atom": 0, "magnetic_order": "none"}, "notes_on_the_results": {"notes": ["Every transition is moved up by 1.06 eV, which makes the least direct gap 5.26 eV, as in HSE06. The band gap in HSE06 is 5.21 eV, and without phonons nothing is absorbed between the two.", "The transition across r²SCAN's least direct gap, at a point near k = (0.45, 0, 0.14), is weak: its Kane energy 2|p|²/m is 0.54 eV, as a mean over polarisations. The first transition at that point whose mean Kane energy is 1 eV or more lies 1.54 eV higher.", "Some polarisation reaches 1 per μm at 5.26 eV, and at 5.81 eV all of them do, a spread of 0.56 eV. The first polarisation lies along b and the last at 36° from c, 90° apart.", "Up to 12 eV, the mean ε₂, smoothed, has a peak of 8.9 at 10.3 eV.", "The onsets share the error of HSE06's gap. In our tests on crystals other than halides to which it gave 4 to 6 eV, HSE06 missed 14 measured band gaps by 0.4 eV on average, nearly always too narrow, and 28 edges of absorption by as much, either way.", "The remaining notes are on the crystal's structure and ground state.", "The crystal's relaxation moved far from the starting structure."]}, "run_times": {"this_property": ["HSE06 single point with band energies (12 atoms, 40 k-points, bands at 5 k-points): 13 s on 16 vCPUs (AMD EPYC).", "r²SCAN single point with independent-particle optics, 2 runs (12 atoms, 120 k-points): 8 s (1 k-point for the optics, 40 empty bands) and 99 s (53 empty bands) on 4 vCPUs (AMD EPYC).", "Together these used 11 vCPU-minutes."]}}